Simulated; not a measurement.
{"formula": "RbKSiOSeS", "space_group": "P-1", "property": "effective masses", "method": {"name": "r²SCAN+rVV10 without spin–orbit coupling or phonons, as the bare bands' conductivity masses, averaged over each edge's carriers at 300 K", "program": "The DFT code and BoltzTraP2 26.3.1", "known_error": "We have no test on bands as narrow as its holes', whose masses depend strongly on the functional, and whose real carriers often hop as small polarons, while in our tests the electrons' masses of 12 semiconductors were 8% off HSE06's."}, "notes": ["A carrier's mass is the harmonic mean over directions.", "The distance to the next band is the least at one k-point, among the states within 0.1 eV of the edge.", "Coordinates of k are in the reciprocal axes of the conventional cell.", "The remaining notes are on the crystal's structure and ground state.", "The gap in r²SCAN+rVV10 is typically 20 to 30% too narrow, by our tests."], "caution": "The crystal's structure or ground state is in some doubt; see the notes after the results.", "values": {"electron_mass_mₑ": 0.39, "electron_masses_by_direction_mₑ": {"at 23° from the normal to the ac plane": 0.29, "at 11° from [10−1]": 0.46, "at 11° from [111]": 0.48}, "electron_density_of_states_mass_mₑ": 0.39, "effective_density_of_conduction_states_at_300_K_per_cm3": 6.2e+18, "conduction_bottom_at": "Γ", "distance_to_the_next_conduction_band_eV": 0.67, "hole_mass_mₑ": 3.1, "hole_masses_by_direction_mₑ": {"at 26° from [1−10]": 1.3, "at 11° from [10−1]": 5.6, "at 10° from [111]": 28}, "hole_density_of_states_mass_mₑ": 5.5, "effective_density_of_valence_states_at_300_K_per_cm3": 3.3e+20, "valence_top_at": "zone-boundary point k = (0, 0.5, 0)", "distance_to_the_next_valence_band_eV": 0.12}, "structure": {"cell": {"a": 6.803, "b": 6.975, "c": 7.003, "alpha": 83.59, "beta": 78.94, "gamma": 75.48}, "sites": [["Rb", "2i", 0.1118, 0.1839, 0.1816], ["K", "2i", 0.3625, 0.6005, 0.2986], ["Si", "2i", 0.3751, 0.0251, 0.6515], ["O", "2i", 0.3835, 0.9383, 0.4315], ["Se", "2i", 0.1494, 0.3152, 0.6828], ["S", "2i", 0.3669, 0.8086, 0.8766]], "relaxed_in": "r²SCAN+rVV10", "starting_structure": "a calculated one from the Open Quantum Materials Database"}, "ground_state": {"method": "r²SCAN+rVV10", "program": "dft", "energy_above_hull_meV_per_atom": 35, "magnetic_order": "none"}, "notes_on_the_results": {"notes": ["The remaining notes are on the crystal's structure and ground state.", "The crystal's relaxation moved far from the starting structure."]}, "run_times": {"this_property": ["r²SCAN+rVV10 single point with band energies, 5 runs (12 atoms, 36 k-points): from 9 s (bands at 92 k-points) to 20 s (bands at 320 k-points) on 16 vCPUs (Intel Xeon), summing to 84 s.", "BoltzTraP2, band interpolation and Boltzmann transport (12 atoms, 4 bands, 607 irreducible k-points): 6 s on 4 vCPUs (Intel Xeon).", "Together these used 23 vCPU-minutes."]}}